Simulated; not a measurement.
{"formula": "HfPt6Sb", "space_group": "P4/mmm", "property": "optical response and colour of a metal", "method": {"name": "r²SCAN", "program": "dft", "known_error": "In our tests on 21 metals, its reflectance near 633 nm missed the measured one by 4 percentage points in the median, but by 19 to 28 in copper, TiN and AuAl₂, and in an earlier test by 38 in VN."}, "notes": ["The spectrum is that of independent particles, without local fields or spin–orbit coupling. The free electrons' damping isn't calculated, but taken as 0.1 eV. The transitions between bands are smeared by 0.1 eV, and their lifetimes, which would smooth peaks and dips, are left out.", "A reflectance is a flat surface's at normal incidence, and the colour is that of its mirror reflection in daylight. They and ε are means over polarisations. The film is free-standing and has that mean ε, and the sunlight is AM1.5G. The sphere is far smaller than the wavelength, and a value for a range is a mean over photon energy.", "The lowest plasmon is taken as the first energy at which ε₁ rises through zero with an ε₂ under 2, or under 5 if that zero is sharp. The strongest peak of energy loss can lie far higher. Over 8 eV ε₁ often grazes zero, so the plasmon can be many eV wide, and another zero could have counted. Its energy hasn't been tested against measurement."], "values": {"unscreened_plasma_energy_of_free_electrons_eV": 2.76, "least_unscreened_plasma_energy_over_polarisations_eV": 1.97, "polarisation_of_plasmon_and_onset": "across c", "lowest_plasmon_eV": 13.28, "interband_onset_eV": null, "reflectance_percent": {"450 nm": 56, "550 nm": 56, "633 nm": 55, "650 nm": 55}, "permittivity_at_633_nm": {"ε1": 15, "ε2": 29}, "interband_ε2": {"0.5 eV": 22, "0.75 eV": 19, "1 eV": 22, "1.25 eV": 23, "1.5 eV": 27, "2 eV": 28, "3 eV": 22, "5 eV": 11}, "colour_CIELAB": {"L*": 80, "a*": -2, "b*": 0, "C*": 2}, "sunlight_absorbed_by_an_opaque_piece_percent": 45, "daylight_through_a_10_nm_film_percent": 14, "width_of_hyperbolic_range_eV": 0.0, "absorption_of_a_small_sphere_in_water_um2_per_um3": {"400 to 700 nm": 8.6, "700 to 1350 nm": 2.8}, "mean_interband_ε2_from_800_to_2500_nm": 22}, "structure": {"cell": {"a": 4.02, "c": 8.117}, "sites": [["Hf", "1a", 0, 0, 0], ["Pt", "1c", 0.5, 0.5, 0], ["Pt", "1d", 0.5, 0.5, 0.5], ["Pt", "4i", 0, 0.5, 0.2421], ["Sb", "1b", 0, 0, 0.5]], "relaxed_in": "r²SCAN", "starting_structure": "a calculated one from the Alexandria database"}, "ground_state": {"method": "r²SCAN", "program": "dft", "energy_above_hull_meV_per_atom": 74, "magnetic_order": "none"}, "notes_on_the_results": {"notes": ["The free electrons' plasma energy is 2.76 eV (3.1 across c and 2.0 along c). The plasmon is given for light polarised across c, where the crystal conducts best. That polarisation's ε₁ first rises through zero at 0.55 eV, but with an ε₂ of 25 that is too damped to count as a plasmon. The lowest zero that is sharp, or has little loss, is the plasmon at 13.28 eV.", "Up to 8 eV, the mean ε₂ of the transitions between bands has a local peak of 34 at 2.4 eV. For light polarised across c, the ε₂ of the transitions between bands is already over 1 at 0.3 eV, the lowest energy that is looked at, so no onset is given. A clear window, in which it stays under 1 just above the plasmon, is looked for only where the plasmon lies under 5 eV.", "At 633 nm, depending on the polarisation, it reflects 54% across c and 57% along c, a contrast of 3 points.", "The absorption of a small sphere of it in water has no strong, clear peak between 0.5 and 5 eV, but rises to 50 μm² per μm³ by 5 eV. The sphere's plasmon needs ε₁ near −3.5 and a small ε₂.", "From 3.42 eV to 3.67 eV, ε₁ is negative for one polarisation and positive for another, and that is the widest of several such stretches. But to count as hyperbolic it has to be larger in size than ε₂ in both, and no such range is 0.05 eV wide. Within that stretch it comes nearest at 3.50 eV, where ε is −1.5 + 19i across c and 1.3 + 18i along c."]}, "run_times": {"this_property": ["r²SCAN single point with independent-particle optics (8 atoms, 486 k-points, 151 bands, k·p interpolation between the k-points): 96 s on 4 vCPUs (AMD EPYC)."]}}